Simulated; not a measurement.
{"formula": "YbS", "space_group": "Fm-3m", "property": "the optical frequencies, with the atoms that move in each", "method": {"name": "lattice dynamics at Γ, starting from the crystal as relaxed in MS2", "program": "VASP 6.6.1", "run_in": "MS2", "as_run": ["VASP calculated the vibrations at Γ from displacements in MS2, for the relaxed crystal."], "in_general": "The harmonic frequencies at the zone centre of the primitive cell are calculated in the ground state's own method and magnetic order, for a metal or an insulator. They leave out the longitudinal shift, anharmonicity and the rest of the zone, so they can't show that a crystal is stable. Against 15 or more crystals' measurements, r²SCAN's and HSE06's highest frequency was typically 2 or 3% off, more if soft. Our DFT code gives the force constants, or VASP the forces on displaced atoms, from which our own scripts take them. The scripts impose the crystal's symmetry and the acoustic sum rule, and find the modes."}, "notes": ["VASP calculated the vibrations at Γ from displacements in MS2, for the relaxed crystal."], "structure": {"cell": {"a": 5.507}, "sites": [["Yb", "4a", 0, 0, 0], ["S", "4b", 0.5, 0.5, 0.5]], "relaxed_in": "MS2", "starting_structure": "a measured one from the Crystallography Open Database"}, "values": {"lowest_optical_vibration_at_Γ_in_cm⁻¹": 242, "highest_vibration_at_Γ_without_the_longitudinal_shift_in_cm⁻¹": 242}, "notes_on_the_results": {"notes": ["Optical vibrations at Γ in cm⁻¹: 242 (×3). Its kinetic energy is 84% S and 16% Yb.", "Each element's frequency in cm⁻¹, if one of its atoms moved in every primitive cell, all in step, with the other atoms held, as a root mean square over sites and directions: Yb 96 and S 222. That leaves out the forces between an atom and its own copies, the nearest 3.9 Å away, so an atom that moved alone could be far faster. The root mean square of all the frequencies at Γ, with the three acoustic ones as zero, is 171 cm⁻¹."]}, "run_times": {"this_calculation": ["VASP, MS2 forces in one displaced cell for Γ phonons, 4 runs (2 atoms, 17×17×17 k-mesh): 2.3 to 3.1 min each on 16 vCPUs (AMD EPYC), summing to 10 min."]}}